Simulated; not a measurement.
{"formula": "SrAg4F12", "space_group": "Im-3m", "property": "lattice thermal conductivity", "of": {"temperature_K": 300}, "method": {"name": "harmonic phonons by finite displacements in r²SCAN", "program": "Our DFT code for the forces and phonopy 4.13 for the interpolation, with our own scripts for the force constants and sums", "known_error": "In our tests of r²SCAN, 11 of 136 crystals with a measured structure had an imaginary mode, and in 7 crystals whose lowest mode was at 20i to 73i cm⁻¹, VASP's lay within 9 cm⁻¹ of it."}, "notes": ["The electrons are smeared by 0.15 eV, which weakens any anomaly that comes from the Fermi surface.", "In a metal an imaginary mode can depend on the functional: in our test on a compound without moments, one of about 70i cm⁻¹ in r²SCAN was a real 75 in PBEsol.", "The k-points can move a metal's low modes far: in our tests a denser mesh raised one by half in one metal, and made a large imaginary one real in another."], "caution": "Some of these results are doubtful; see the notes after them.", "structure": {"cell": {"a": 8.345}, "sites": [["Ag", "8c", 0.25, 0.25, 0.25], ["Sr", "2a", 0, 0, 0], ["F", "24h", 0, 0.2308, 0.2308]], "relaxed_in": "r²SCAN", "starting_structure": "a calculated one from the Alexandria database"}, "values": {"conductivity_W_per_m_K": null}, "ground_state": {"method": "r²SCAN", "program": "our DFT code", "energy_above_hull_meV_per_atom": 36, "magnetic_order": "none"}, "notes_on_the_results": {"notes": ["No conductivity was calculated, since the Boltzmann equation needs every phonon to be real.", "The imaginary modes weren't calculated again with more k-points, although too few can make one where the bands are steep.", "There are imaginary modes at 1 of the 3 wavevectors that were calculated. The lowest calculated mode is 125i cm⁻¹ at Γ. It has 100% of its kinetic energy on F. F moves furthest. So the crystal, as calculated, would distort at 0 K, unless zero-point motion prevents it. Heat can make such a structure stable, which harmonic phonons can't show.", "The remaining notes are on the crystal's structure and ground state.", "The crystal's relaxation began in space group Im-3 with 17 atoms in the primitive cell, and ended within 0.03 Å of the higher symmetry of space group Im-3m.", "By the formula's charges, there are holes on its Ag or its anions, which r²SCAN may spread too far. So the real crystal may have moments or a gap, as most other salts with such holes do in our calculations."]}, "run_times": {"this_property": ["Our DFT code, r²SCAN single point (17 atoms, 6×6×6 k-mesh): 17 s on 4 vCPUs (AMD EPYC).", "Our DFT code, r²SCAN single point, 15 runs: from 27 s (17 atoms, 6×6×6 k-mesh) to 2.1 min (34 atoms, 108 k-points) on 16 vCPUs, summing to 18 min.", "phonopy, phonon spectrum and thermal properties from given force constants (17 atoms): 2 s on 4 vCPUs (AMD EPYC).", "phonopy, phonon density of states from given force constants (17 atoms): 1 s on 4 vCPUs (AMD EPYC).", "Together these used 4.8 vCPU-hours."]}}